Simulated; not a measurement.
{"formula": "Ti2PdAu", "space_group": "P4/mmm", "property": "plasma frequency and Fermi velocity", "method": {"name": "r²SCAN", "program": "The DFT code and BoltzTraP2 26.3.1", "known_error": "In our tests on 28 metals, its plasma frequencies missed the measured ones by 13% in the median and were mostly too high, most of all in the magnets Fe and FeSn, at 1.7 and 2.6 times the measured."}, "notes": ["BoltzTraP2 interpolated the bands from 288 irreducible k-points. The sums over the Fermi surface are at 300 K, without spin–orbit coupling. The plasma frequency is Drude's, unscreened. All electrons are taken to have one mean free path λ, which isn't calculated. Correlations that make electrons heavier are left out.", "These are the figures of the magnetic order that is given, and can change much with that order.", "The remaining notes are on the crystal's structure and ground state.", "r²SCAN can give a metal moments that are too large, or that the real one lacks, and can choose the wrong order."], "values": {"plasma_frequency_eV": 4.83, "rms_fermi_velocity_1e5_m_per_s": 4.18, "resistivity_times_mean_free_path_1e-16_ohm_m2": 9.24, "lowest_plasma_frequency_eV": 4.72, "highest_plasma_frequency_eV": 5.06, "resistivity_times_mean_free_path_along_best_axis_1e-16_ohm_m2": 9.17, "resistivity_times_mean_free_path_along_worst_axis_1e-16_ohm_m2": 9.28}, "structure": {"cell": {"a": 2.867, "c": 7.861}, "sites": [["Ti", "2g", 0, 0, 0.2422], ["Pd", "1c", 0.5, 0.5, 0], ["Au", "1d", 0.5, 0.5, 0.5]], "relaxed_in": "r²SCAN", "starting_structure": "a calculated one from the Alexandria database"}, "ground_state": {"method": "r²SCAN", "program": "dft", "energy_above_hull_meV_per_atom": 60, "magnetic_order": "antiferromagnetic"}, "notes_on_the_results": {"notes": ["The plasma frequency is 4.72 eV in the ab plane and 5.06 along c, with a root mean square of 4.83. On their own k-mesh, these sums have 0.83 states per eV and atom at the Fermi level.", "The resistivity times λ is 9.28 × 10⁻¹⁶ Ω m² in the ab plane and 9.17 along c, with a harmonic mean of 9.24."]}, "run_times": {"this_property": ["r²SCAN single point with band energies (4 atoms, 3,072 k-points, bands at 115 k-points, spin-polarised): 84 s on 4 vCPUs (Intel Xeon).", "r²SCAN single point with band energies, 2 runs (4 atoms, 3,072 k-points, spin-polarised): 21 s (bands at 320 k-points) and 31 s (bands at 288 k-points) on 16 vCPUs (Intel Xeon).", "BoltzTraP2, band interpolation and Boltzmann transport, 2 runs (4 atoms, 12 bands): 10 s (115 irreducible k-points) and 11 s (288 irreducible k-points) on 4 vCPUs (Intel Xeon).", "Together these used 21 vCPU-minutes."]}}